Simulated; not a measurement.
{"formula": "La6RuAu2O", "space_group": "P2_1/c", "property": "Bader charges", "method": {"name": "r²SCAN, with Bader's analysis of the density", "program": "our DFT code", "known_error": "In our tests on over 100 crystals, our DFT code's and VASP's mean charges of an element differed by 0.01 e in the median, and by about 0.3 e at most, in perchlorates, where our DFT code's match a calculation with all the electrons."}, "notes": ["A Bader charge is not an oxidation state: in a salt it's usually smaller, and in an alloy it also counts how the atoms share the space.", "Our own script averages the atoms' charges, and gives any maximum of the density on a bond between two like atoms of a non-metal or metalloid to those atoms.", "Electrons between the atoms, as in an electride, count as an atom's unless the density has a maximum there.", "The values leave out spin–orbit coupling."], "values": {"mean_charges_e": {"La": 1.19, "Ru": -1.77, "Au": -1.96, "O": -1.47}, "mean_basin_volumes_Å3": {"La": 26.6, "Ru": 29.1, "Au": 37.3, "O": 14.5}}, "structure": {"cell": {"a": 6.982, "b": 7.571, "c": 12.487, "beta": 122.59}, "sites": [["La", "4e", 0.1327, 0.0275, 0.257], ["La", "4e", 0.2523, 0.683, 0.0612], ["La", "4e", 0.3781, 0.2019, 0.056], ["Ru", "2a", 0, 0, 0], ["Au", "4e", 0.3109, 0.0944, 0.7629], ["O", "2d", 0.5, 0, 0.5]], "relaxed_in": "r²SCAN", "starting_structure": "a calculated one from the Alexandria database"}, "ground_state": {"method": "r²SCAN", "program": "our DFT code", "energy_above_hull_meV_per_atom": 76, "magnetic_order": "none"}, "run_times": {"this_property": ["Our DFT code, r²SCAN single point with Bader charges (20 atoms, 168 k-points): 53 s on 16 vCPUs (Intel Xeon)."]}}